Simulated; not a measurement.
{"formula": "TlPuWO6", "space_group": "Imma", "property": "electric field gradients and quadrupole couplings", "method": {"name": "r²SCAN+U (U = 1 eV on Pu and 3 eV on W)", "program": "dft", "known_error": "In our tests on 74 crystals, none a known magnet or with a U, 83 quadrupole couplings lay typically 10% from the measured ones, but small ones can be far off, and in four salts with nearly degenerate d orbitals Fe's Mössbauer splittings were mostly 1.6 to 3 times too large."}, "notes": ["The gradients are for atoms at rest. Vzz is the tensor's principal value of largest size. A coupling is the size of eQVzz/h, for the isotope's tabulated quadrupole moment Q (Stone, IAEA, INDC(NDS)-0833, 2021). A site's number counts its element's sites in the structure's order.", "Spin–orbit coupling is left out, which can move the gradients at and beside Tl, Pu and W. In our tests it moved some heavy elements' by next to nothing, and Bi's in Bi₂Se₃ by over half.", "We haven't compared a gradient at Tl and W with measurement, so the known error doesn't cover it.", "The gradients are those of the magnetic state, whose order, uneven filling of the orbitals or slight distortion can give a site a gradient or an asymmetry that the structure's symmetry forbids. Where it makes a site's atoms differ, the largest is given. An NQR line leaves out the hyperfine field of that order, which would split it.", "The remaining notes are on the crystal's structure and ground state.", "With spin–orbit coupling a gap in r²SCAN+U is usually too narrow, so it needn't be nearer the real one than the gap without.", "r²SCAN+U can choose the wrong magnetic order, or give one to a crystal that really has none."], "caution": "Some of these results are doubtful; see the notes after them.", "values": {"sites": {"Tl": {"Vzz_1e21_V_per_m2": -9.78, "asymmetry": 0.28}, "Pu": {"Vzz_1e21_V_per_m2": null}, "W": {"Vzz_1e21_V_per_m2": 6.96, "asymmetry": 0.33}, "O1": {"Vzz_1e21_V_per_m2": 3.66, "asymmetry": 0.09, "Vzz_axis": "along a", "isotope": "17O", "quadrupole_coupling_size_MHz": 2.27, "highest_NQR_line_MHz": 0.679}, "O2": {"Vzz_1e21_V_per_m2": -3.64, "asymmetry": 0.7, "Vzz_axis": "along a", "isotope": "17O", "quadrupole_coupling_size_MHz": 2.25, "highest_NQR_line_MHz": 0.626}, "O3": {"Vzz_1e21_V_per_m2": 3.19, "asymmetry": 0.39, "Vzz_axis": "towards a neighbouring Pu", "isotope": "17O", "quadrupole_coupling_size_MHz": 1.97, "highest_NQR_line_MHz": 0.576}}}, "structure": {"cell": {"a": 7.376, "b": 7.654, "c": 10.831}, "sites": [["Tl", "4e", 0, 0.25, 0.6659], ["Pu", "4a", 0, 0, 0], ["W", "4c", 0.25, 0.25, 0.25], ["O", "4e", 0, 0.25, 0.2969], ["O", "4e", 0, 0.25, 0.9166], ["O", "16j", 0.2016, 0.0714, 0.1318]], "relaxed_in": "r²SCAN+U (U = 1 eV on Pu and 3 eV on W)", "starting_structure": "a calculated one from the Alexandria database"}, "ground_state": {"method": "r²SCAN+U", "program": "dft", "energy_above_hull_meV_per_atom": 144, "magnetic_order": "ferromagnetic"}, "notes_on_the_results": {"notes": ["In 10²¹ V/m², Vzz comes out as +22.0 (asymmetry 0.90) at Pu. That isn't given as a value, since the f shell may be partly filled, and this calculation can't be relied on for which of its orbitals are filled.", "By Löwdin's projections, O1's p orbital along the axis of Vzz holds 1.59 electrons, and the two across it 1.67 each on average; O2's p orbital along the axis of Vzz holds 1.66 electrons, and the two across it 1.54 each on average; O3's p orbital along the axis of Vzz holds 1.55 electrons, and the two across it 1.65 each on average. These counts move charge from anions to cations, so they compare only between sites with like neighbours, and to about 0.03 electron. In our tests an imbalance of under 0.2 electron followed the gradient poorly.", "Where the asymmetry is near 1, Vzz's sign and axis say little.", "The remaining notes are on the crystal's structure and ground state.", "The ground state's moments on plutonium are the spins alone, without the orbital moments that spin–orbit coupling brings. The real moments on plutonium, and their order, may be quite different, or they may vanish.", "The electrons with a U may settle in several states, and this is the lowest that a search found in this cell."]}, "run_times": {"this_property": ["r²SCAN+U single point with electric field gradients (18 atoms, 128 k-points, spin-polarised): 35 s on 16 vCPUs (Intel Xeon).", "r²SCAN+U single point (18 atoms, 128 k-points, spin-polarised): 47 s on 16 vCPUs (Intel Xeon).", "Together these used 22 vCPU-minutes."]}}